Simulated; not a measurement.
{"formula": "Sr2Cu3O5", "space_group": "Cmmm", "property": "dielectric response", "method": {"name": "PBEsol+U (U = 7 eV on Cu) perturbation theory, at 0 K, in its magnetic order and averaged over that order's domains", "program": "dft", "known_error": "In our tests of PBEsol on magnetic insulators, nearly all with a U, the electronic permittivity was typically 17% above the measured one (17 crystals, whose mean errors ran from 5 to 40%), and the static one typically 15% off, mostly too high, and at worst by about 43% (19, many measured at room temperature)."}, "notes": ["The indices and the reflectance, at normal incidence, hold well below the gap and above the vibrations, and the polarisability is by Clausius and Mossotti's relation. A single permittivity is a mean over directions, and the single index and the reflectance follow from the mean electronic permittivity. The principal indices are listed lowest first, and the birefringence is their spread.", "Tensors have x along a and y in the plane of a and b, and a Born tensor is that of the atom at its site's listed position, with a row for each direction of the field. An element's sites are numbered in the structure's order.", "The listed frequencies are harmonic, at Γ and transverse, with each degenerate set given once. Stability away from Γ wasn't calculated.", "The remaining notes are on the crystal's structure and ground state.", "r²SCAN can choose the wrong magnetic order, or give one to a crystal that really has none."], "caution": "Some of these results are doubtful; see the notes after them.", "values": {"static_permittivity": 14.7, "electronic_permittivity": 8.22, "ionic_permittivity": 6.49, "refractive_index": 2.87, "principal_refractive_indices": [1.952, 2.979, 3.462], "birefringence": 1.511, "reflectance_below_the_gap": 0.233, "electronic_polarisability_Å3_per_formula_unit": 22.0, "static_permittivity_tensor": [[18.9, 0, 0], [0, 14.5, 0], [0, 0, 10.7]], "electronic_permittivity_tensor": [[12.0, 0, 0], [0, 8.87, 0], [0, 0, 3.81]], "born_charges_e": [{"site": "Sr", "mean": 2.54, "tensor": [[2.27, 0, 0], [0, 2.43, 0], [0, 0, 2.92]]}, {"site": "Cu1", "mean": 1.91, "tensor": [[2.86, 0, 0], [0, 2.65, 0], [0, 0, 0.22]]}, {"site": "Cu2", "mean": 1.82, "tensor": [[2.65, 0, 0], [0, 2.4, 0], [0, 0, 0.42]]}, {"site": "O1", "mean": -2.25, "tensor": [[-3.49, 0, 0], [0, -1.65, 0], [0, 0, -1.6]]}, {"site": "O2", "mean": -2.05, "tensor": [[-2.93, 0, 0], [0, -2.16, 0], [0, 0, -1.07]]}, {"site": "O3", "mean": -2.13, "tensor": [[-1.67, 0, 0], [0, -3.16, 0], [0, 0, -1.57]]}], "infrared_active_frequencies_cm-1": [103, 137, 139, 151, 168, 175, 237, 238, 246, 292, 344, 495, 512, 539, 565], "permittivity_that_each_adds": [0.04, 0.14, 0.42, 0.47, 0.68, 0.31, 0.06, 0.01, 1.32, 0.89, 0.43, 0.16, 0.79, 0.4, 0.38], "other_optical_frequencies_cm-1": [55, 109, 130, 163, 169, 191, 209, 257, 285, 505, 545, 585], "highest_polar_longitudinal_frequency_cm-1": 628}, "structure": {"cell": {"a": 3.916, "b": 19.347, "c": 3.473}, "sites": [["Sr", "4i", 0, 0.1017, 0], ["Cu", "2c", 0.5, 0, 0.5], ["Cu", "4j", 0, 0.3009, 0.5], ["O", "2d", 0, 0, 0.5], ["O", "4j", 0, 0.203, 0.5], ["O", "4j", 0, 0.3998, 0.5]], "relaxed_in": "r²SCAN", "starting_structure": "a calculated one from the Materials Project"}, "ground_state": {"method": "r²SCAN", "program": "dft", "energy_above_hull_meV_per_atom": 7, "magnetic_order": "antiferromagnetic"}, "notes_on_the_results": {"notes": ["Perturbation theory here doesn't take r²SCAN with spin, so the crystal was relaxed again in PBEsol+U, with a U of 7 eV on Cu. These results are for that crystal, and the structure that is given is the one from which it began. The new cell is 0.8% smaller, and its gap on the k-mesh is 0.82 eV.", "Of the 6.49 that the ions add to the mean permittivity, 1.32 comes from the vibration at 246 cm⁻¹ (kinetic energy 81% O and 16% Cu), 0.89 from that at 292 cm⁻¹ (88% O) and 0.79 from that at 512 cm⁻¹ (86% O and 14% Cu). The lowest vibration that adds 0.1 or more is at 137 cm⁻¹ (60% Cu, 26% Sr and 14% O), and adds 0.14. The polar vibrations' mean frequency, weighted by what each adds and taken over inverse squares, is 225 cm⁻¹.", "The lowest optical vibration's kinetic energy is 49% Sr, 27% Cu and 24% O, and the highest one's 89% O and 11% Cu.", "With so narrow a gap the electronic permittivity can be far off.", "Whether it has a gap depends on its magnetic state, since it is a metal in at least one other that was tried.", "The structure's symmetry forbids piezoelectricity.", "A separate calculation in HSE06, on the structure that is given, gave a mean electronic permittivity of 4.70. HSE06 was usually the nearer to measurement in our tests on magnets, so this record's electronic permittivity and indices may be too high by more than its known error says. But with so narrow a gap HSE06's can be far off too.", "The remaining notes are on the crystal's structure and ground state.", "Learned potentials relaxed some other structures of this formula and put them higher, and DFT didn't calculate them, so one may still be lower.", "Without a U, the gap in r²SCAN of a compound with moments on an open d shell can be several times too narrow."]}, "run_times": {"this_property": ["PBEsol+U single point, 4 runs (20 atoms, spin-polarised): from 9 s (24 k-points, light settings) to 14 s (36 k-points) on 4 vCPUs (AMD EPYC), summing to 48 s.", "PBEsol+U single point, 2 runs (20 atoms, spin-polarised): 24 s (192 k-points) and 32 s (147 k-points) on 16 vCPUs (AMD EPYC).", "PBEsol+U search for the lowest filling of the orbitals, 2 runs (20 atoms, 16 k-points, spin-polarised, light settings): 5 to 13 s each on 4 vCPUs (AMD EPYC).", "PBEsol+U relaxation (20 atoms, 72 k-points, spin-polarised, 9 steps): 98 s on 16 vCPUs (AMD EPYC).", "PBEsol+U single point with band energies, 3 runs (20 atoms, 147 k-points, spin-polarised): from 13 s (bands at 30 k-points) to 70 s (bands at 166 k-points) on 16 vCPUs, summing to 2.0 min.", "PBEsol+U DFPT Γ-point phonons, permittivity and Born charges with their ground state (20 atoms, 96 k-points, 576-point k-mesh for the field's response in a reduced basis, spin-polarised): 22 min on 32 vCPUs (AMD EPYC).", "Together these used 13 vCPU-hours."]}}